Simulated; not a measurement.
{"material": "amorphous Mo₅₀Si₅₀", "nominal_atomic_percent": {"Mo": 50.0, "Si": 50.0}, "how_its_cells_were_made": "The learned potential PET-MAD-S 1.6 cooled 6 melts of about 100 atoms (starting temperature 2000 to 2300 K) at 22 to 25 K/ps, with its pressure corrected to DFT's, to 45% of their starting temperature, and then to 300 K in a few ps. VASP, in r²SCAN at one k-point, without spin, then relaxed each glass's atoms and volume at 0 K. So fast a quench leaves more disorder than a real glass has, and the composition may really crystallise or unmix.", "cells": 6, "density": {"method": "The volume that VASP's r²SCAN gave after the learned potential's quench.", "known_error": "Against 31 measured amorphous metals it was 3% high on average, and its root-mean-square error in a change was 9%.", "g_per_cm3": 7.1}, "resistivity": {"method": "Calculated by the Kubo–Greenwood formula, in r²SCAN without spin, by our plane-wave PAW DFT code, at 500 eV on a shifted 3×3×3 mesh. The formula's delta function is broadened to a half-width of 0.1 eV at 1/e of its height. The cells' conductivities are averaged over the axes and then over the cells. The structure is VASP's relaxed one, with no thermal motion, so the temperature enters only by the Fermi function. Spin–orbit coupling, localisation beyond the cell, and a real sample's impurities, voids and surfaces are left out.", "known_error": "It narrowly missed our bar on 93 measured amorphous metals with under 40% of Mn, Fe and Co. It was about 10% low on average, and the root-mean-square error of the logarithm was 26% (32% among films), against 53% for one constant. By a split made afterwards, the 71 that are based on transition metals give 21% against 28%, with 83% of clearly different pairs in the right order, where our bar is 85%. All ten that measure over 300 µΩ cm came out at 0.4 to 0.7 of that. Only one of the 93 held nitrogen, and none was a boride or phosphide of an early transition metal.", "numerical_tests": "In tests on other cells, a 4×4×4 mesh moved seven resistivities by −2 to +7%. In PBEsol, 200 atoms moved three glasses' by about 1%, and raised a better conductor's by 19%. Our own sum on VASP's matrix elements agreed within 3% in three cells, in r²SCAN and PBEsol.", "cautions": ["Some of these results are doubtful; see the notes after them."], "at_300_k_microohm_cm": 230.0, "its_standard_error_over_the_cells": 10.0, "by_cell_microohm_cm": {"1": 265.0, "2": 228.0, "3": 263.0, "4": 203.0, "5": 198.0, "6": 242.0}, "at_other_broadenings_microohm_cm": {"0.05 eV": 246.0, "0.2 eV": 216.0, "0.4 eV": 201.0}, "notes_on_the_results": {"cautions": ["In cells 1, 3, 4 and 6, the program found no broadening at which the conductivity is level at 300 K.", "The ten checked alloys that were calculated at over 200 µΩ cm came out at 0.5 to 1.4 of their measured values, and mostly too low."]}}, "thermal_conductivity": {"method": "The electrons' part is from the same Kubo–Greenwood sums, in r²SCAN without spin, by our plane-wave PAW DFT code. The vibrations' part is by the harmonic theory of Allen and Feldman, in r²SCAN without spin, by our plane-wave PAW DFT code. That relaxed the atoms of cells 1 and 2 again, and found the force constants by perturbation theory, at 500 eV and Γ with the levels smeared by 0.2 eV. They were interpolated to 4×4×4 wavevectors, and the theory's delta function was given a standard deviation of 0.72 to 0.74 meV. The structure is frozen at every temperature. Anharmonicity and the long free paths of sound waves are left out.", "known_error": "It failed our check on 17 totals from laboratories, with a root-mean-square error of the logarithm of 44%, against 42% for a guess from one resistivity for all. Without one paper's three Fe–Sn films, whose values are indirect, those are 27 and 39%. By a split made afterwards, the seven non-magnetic ones, all bulk glasses of Zr or Pd, give 9 and 15%, but are too few to judge by. The electrons' part has the resistivity's error. In five non-magnetic glasses the vibrations' part was 0.4 to 0.8 of what the measured total leaves after the Wiedemann–Franz law. Only room temperature was compared.", "total_at_300_k_w_per_m_k": 3.91, "electrons_part_at_300_k_w_per_m_k": 3.25, "their_lorenz_number_v2_per_k2": 2.49e-08, "vibrations_part_at_300_k_w_per_m_k": 0.65, "total_by_temperature_w_per_m_k": {"100 K": 1.52, "150 K": 2.16, "200 K": 2.75, "250 K": 3.33, "300 K": 3.91, "400 K": 5.05, "500 K": 6.2, "600 K": 7.37}}, "thermopower": {"method": "The same Kubo–Greenwood sums, in r²SCAN without spin, by our plane-wave PAW DFT code.", "known_error": "It isn't converged in the mesh or the broadening, and halving or doubling that flipped its sign in about a third of 270 alloys. In three papers' nine glasses, eight of them based on Ca or Ga, its sign was right, and its root-mean-square error was 4 µV/K, against 6 for guessing zero. It didn't follow their changes with composition.", "at_300_k_microvolt_per_k": 4.0, "its_standard_error_over_the_cells": 0.7, "at_other_broadenings_microvolt_per_k": {"0.05 eV": 7.8, "0.2 eV": 1.3}}, "density_of_states": {"method": "Our sums over the same levels, in r²SCAN without spin, by our plane-wave PAW DFT code, each broadened by exp(−x²/s²) with s = 0.15 eV, and counting both spins.", "known_error": "It wasn't checked against measurements. A measured Sommerfeld coefficient is larger than the bare one, by the electrons' coupling to vibrations and spins.", "at_the_fermi_level_per_ev_and_atom": 0.51, "bare_sommerfeld_coefficient_mj_per_k2_and_mole_of_atoms": 1.2, "by_depth_below_the_fermi_level_per_ev_and_atom": {"0.5 eV": 0.6, "1 eV": 0.62, "1.5 eV": 0.68, "2 eV": 0.75, "2.5 eV": 0.8, "3 eV": 0.8, "3.5 eV": 0.77, "4 eV": 0.68, "4.5 eV": 0.6, "5 eV": 0.5, "5.5 eV": 0.41, "6 eV": 0.37, "6.5 eV": 0.16, "7 eV": 0.1, "7.5 eV": 0.18, "8 eV": 0.2}}, "thermodynamics": {"method": "Our harmonic sums over the modes of cells 1 and 2, in r²SCAN without spin, by our plane-wave PAW DFT code, at constant volume and with no part for electrons or spins.", "known_error": "They weren't checked against measurements. They leave out anharmonicity, expansion, the glass transition and the configurational entropy.", "heat_capacity_j_per_g_k": {"100 K": 0.181, "150 K": 0.26, "200 K": 0.307, "250 K": 0.335, "300 K": 0.353, "400 K": 0.373, "500 K": 0.383, "600 K": 0.389}, "vibrational_entropy_at_300_k_j_per_k_and_mole_of_atoms": 25.8, "zero_point_energy_mev_per_atom": 45.5}, "run_times": ["r²SCAN ground state and Kubo–Greenwood sums in our DFT code, 6 runs (100 atoms): 86 to 170 s each on 16 vCPUs (AMD EPYC).", "r²SCAN relaxation, perturbation theory and Allen–Feldman sums in our DFT code, 2 runs (100 atoms): 392 to 421 s each on 16 vCPUs (AMD EPYC)."]}